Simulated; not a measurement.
{"formula": "CuGaTe2", "space_group": "I-42d", "property": "the elastic constants, and the bulk, shear and Young's moduli, in a hybrid", "method": {"name": "small strains in a hybrid, starting from the crystal as relaxed in r²SCAN0", "program": "dft", "run_in": "r²SCAN0", "as_run": ["The DFT code strained the relaxed crystal in r²SCAN0. Its stresses are corrected for a coarse k-mesh by runs of r²SCAN."], "in_general": "The crystal is strained slightly along each independent direction, in the hybrid that relaxed it and its own magnetic order. Each cell's atoms are relaxed on a coarse k-mesh, and r²SCAN's change of stress on a fine one corrects for that, except in a magnetic or correlated insulator, or where a strain nearly closes r²SCAN's gap. The moduli are Hill's means at 0 K. The DFT code relaxes the crystal and each strained cell's atoms, and gives the stresses. Our own scripts combine them and fit the constants."}, "notes": ["The DFT code strained the relaxed crystal in r²SCAN0. Its stresses are corrected for a coarse k-mesh by runs of r²SCAN."], "structure": {"cell": {"a": 6.033, "c": 11.947}, "sites": [["Cu", "4a", 0, 0, 0], ["Ga", "4b", 0, 0, 0.5], ["Te", "8d", 0.2447, 0.25, 0.125]], "relaxed_in": "r²SCAN0", "starting_structure": "a calculated one from the Materials Project"}, "values": {"bulk_modulus_in_GPa": 56, "shear_modulus_in_GPa": 29, "Young's_modulus_in_GPa": 74}, "notes_on_the_results": {"notes": ["Elastic constants in GPa (atoms relaxed under strains of about 1%, x along a and y in the plane of a and b): C₁₁ = 80.5, C₁₂ = 42.0, C₁₃ = 43.5, C₃₃ = 81.5, C₄₄ = 39.0, C₆₆ = 38.4.", "A polycrystal, by Hill's mean: bulk modulus 55.6 GPa, shear modulus 29.0 GPa, Young's modulus 74.2 GPa, Poisson's ratio 0.28.", "Held at the hybrid's lattice and not its own, and with its atoms relaxed, r²SCAN gives a bulk modulus of 56.1 GPa and a shear modulus of 28.3 GPa."]}, "run_times": {"this_calculation": ["r²SCAN relaxation in a fixed cell for the elastic constants, 5 runs (8 atoms, 245 k-points): from 8 s (3 steps) to 61 s (4 steps) on 16 vCPUs, summing to 2.2 min.", "r²SCAN0 relaxation in a fixed cell for the elastic constants, 4 runs (8 atoms, 75 k-points, 3 steps): 36 to 70 s each on 16 vCPUs, summing to 3.8 min.", "r²SCAN single point for the elastic constants, 8 runs (8 atoms): from 10 s (75 k-points) to 26 s (245 k-points) on 4 vCPUs (AMD EPYC), summing to 2.2 min.", "Together these used 1.8 vCPU-hours."]}}